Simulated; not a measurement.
{"material": "amorphous As₄₉Te₄₀Se₁₁", "nominal_atomic_percent": {"As": 49.0, "Se": 11.0, "Te": 40.0}, "how_its_cells_were_made": "A learned potential (a NEP) cooled 6 melts of about 100 atoms (starting temperature 1200 K) at 0.7 K/ps, under 0.3 GPa, and another, PET-MAD, annealed them. VASP, in r²SCAN+rVV10 without spin, then relaxed each glass's atoms and volume at 0 K. The melts were cooled under a load, which was chosen to bring six trial glasses near their measured densities. So fast a quench leaves more disorder than a real glass has, and the composition may really crystallise or unmix.", "cell": "Number 4 of 6. One cell's values scatter about the glass's.", "atoms_in_the_cell": {"As": 50, "Se": 11, "Te": 41}, "structure": {"method": "A learned potential's quench, last relaxed in r²SCAN+rVV10 by our DFT code.", "cubic_cell_side_angstrom": 14.654, "positions_angstrom": {"As": [[8.59, 7.97, 3.62], [8.42, 2.09, 5.42], [1.81, 4.43, 5.02], [3.99, 6.07, 7.04], [14.18, 12.89, 1.57], [9.89, 3.08, 7.17], [7.32, 3.97, 9.5], [12.69, 0.88, 14.27], [9.37, 3.09, 3.41], [11.92, 12.23, 2.39], [0.45, 6.7, 3.39], [11.21, 14.45, 3.25], [14.6, 2.45, 8.3], [11.62, 4.38, 5.86], [4.71, 12.3, 10.77], [2.44, 5.17, 8.73], [5.15, 11.61, 1.13], [7.31, 2.0, 11.02], [6.99, 13.04, 11.57], [5.5, 7.09, 8.74], [10.61, 8.11, 6.82], [2.39, 7.9, 6.54], [6.61, 3.75, 5.82], [2.83, 9.69, 8.22], [2.43, 2.72, 8.26], [4.46, 10.24, 13.83], [11.91, 9.95, 11.46], [12.41, 12.07, 10.23], [1.83, 3.46, 11.33], [5.41, 12.78, 8.4], [0.99, 9.14, 3.57], [5.31, 5.14, 10.28], [8.5, 3.21, 12.83], [8.22, 11.16, 5.86], [12.64, 10.94, 13.66], [7.76, 14.23, 5.09], [13.74, 3.03, 13.61], [11.33, 10.34, 7.59], [3.22, 14.5, 0.08], [6.29, 5.74, 2.06], [8.99, 1.08, 13.99], [14.6, 7.06, 1.0], [12.18, 6.45, 1.43], [9.72, 5.28, 4.52], [8.51, 5.11, 6.69], [14.57, 11.44, 9.2], [2.46, 3.3, 0.95], [2.74, 12.34, 1.22], [14.57, 13.54, 7.83], [10.66, 11.24, 5.39]], "Se": [[0.23, 9.48, 1.35], [12.44, 3.01, 4.1], [14.11, 0.64, 1.56], [5.88, 2.81, 7.95], [2.35, 11.44, 13.66], [6.47, 6.67, 4.24], [14.57, 0.43, 9.67], [1.07, 1.85, 12.98], [10.82, 2.02, 0.65], [3.28, 1.31, 2.04], [14.37, 3.95, 10.19]], "Te": [[10.47, 12.01, 0.17], [2.53, 12.06, 5.05], [8.29, 9.75, 10.15], [14.54, 12.51, 4.15], [1.87, 5.65, 12.83], [0.25, 2.34, 4.74], [13.86, 10.05, 7.06], [4.4, 5.0, 13.88], [9.03, 7.06, 10.57], [0.44, 6.64, 7.81], [7.44, 10.36, 3.48], [3.19, 2.31, 5.75], [11.39, 7.05, 9.11], [5.0, 10.5, 6.97], [6.13, 6.56, 12.33], [8.65, 14.14, 2.67], [5.75, 13.82, 14.43], [8.08, 8.84, 7.15], [13.85, 12.86, 12.31], [12.82, 7.4, 4.62], [14.39, 9.03, 11.61], [10.72, 3.52, 11.43], [3.75, 0.1, 10.51], [4.93, 1.98, 12.26], [3.78, 8.4, 10.23], [8.02, 12.8, 9.04], [3.22, 5.0, 2.81], [10.26, 1.29, 9.91], [3.97, 8.16, 0.8], [2.51, 13.69, 7.36], [3.65, 9.31, 3.29], [13.32, 6.51, 12.02], [11.13, 6.83, 13.7], [8.35, 7.24, 1.11], [14.52, 3.86, 1.35], [10.25, 14.27, 12.2], [11.2, 13.74, 5.82], [7.07, 3.2, 2.16], [5.33, 14.05, 4.5], [7.85, 10.87, 12.82], [11.5, 8.71, 2.56]]}}, "density": {"method": "The volume that VASP's r²SCAN+rVV10 gave after the learned potential's quench.", "known_error": "It was about 4% under the measured density in 32 chalcogenide glasses and films.", "g_per_cm3": 5.2}, "thermal_conductivity": {"method": "Calculated by the harmonic theory of Allen and Feldman, in r²SCAN+rVV10 without spin, by our plane-wave PAW DFT code. That relaxed the cell's atoms again at its volume, to 0.003 eV/Å, and found its force constants by perturbation theory, at 300 eV and Γ. They were interpolated to 4×4×4 wavevectors, with the long-ranged forces of the Born charges. A mode's diffusivity sums its couplings to the others by the heat flux, and we gave that sum's delta function a Gaussian's standard deviation of 0.33 meV, which is four spacings of the lower half of the modes. The modes have Bose–Einstein statistics, and the structure is frozen at every temperature. Anharmonicity, the long free paths of sound waves, any electrons' heat and a film's interfaces are left out.", "known_error": "It usually reads low, and it failed its check on changes. For about 35 chalcogenide glasses and films at room temperature, it gave a median of about 0.75 of the measured value, and 0.6 to 1.15 for eight in ten. Most bulk selenides read about 0.7, as did Ge₂Sb₂Te₅, the best-measured film, while one laboratory's films and two Te-rich glasses mostly read high. It followed the changes among bulk Ge–Ga–Se glasses, but among like tellurides it did worse than assuming none. Other temperatures are unchecked, and many such glasses soften or crystallise below 600 K.", "at_300_k_w_per_m_k": 0.132, "along_x_y_and_z_at_300_k_w_per_m_k": [0.134, 0.131, 0.131], "by_temperature_w_per_m_k": {"100 K": 0.124, "150 K": 0.128, "200 K": 0.13, "250 K": 0.131, "300 K": 0.132, "400 K": 0.132, "500 K": 0.133, "600 K": 0.133}}, "dielectric_response": {"method": "Perturbation theory in r²SCAN+rVV10 by our DFT code, on one shifted k-point, with the ions' part from the harmonic modes at Γ. One soft mode can dominate that part in a cell.", "known_error": "These weren't checked against measurements, and defect levels in a quenched cell's gap can inflate them. In 99 chalcogenide cells the electronic constant was a median 6% above that of a method in VASP, and the static one 9%. In this cell, the program warned that the k-points may be too few for this response.", "electronic_dielectric_constant": 14.4, "static_dielectric_constant": 21.6, "mean_born_charges_e": {"As": 0.8, "Se": -1.41, "Te": -0.59}}, "run_times": ["r²SCAN+rVV10 relaxation, perturbation theory with a field and Allen–Feldman sums in our DFT code (102 atoms): 1,268 s on 16 vCPUs (AMD EPYC)."]}